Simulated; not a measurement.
{"formula": "HfNiSn", "space_group": "F-43m", "property": "the elastic constants, and the bulk, shear and Young's moduli", "method": {"name": "small strains, starting from the crystal as relaxed in BLYP", "program": "our DFT code", "run_in": "BLYP", "as_run": ["Our DFT code strained the relaxed crystal, in BLYP."], "in_general": "The cell is strained slightly along each independent direction, its atoms are relaxed, and the elastic constants are read from the stresses, in the ground state's own method and magnetic order. The moduli are Hill's means for a dense polycrystal at 0 K. They say how a perfect crystal gives at first, and nothing of when it yields or breaks. Our DFT code, VASP or ABINIT gives the forces and stresses, and our own scripts fit the constants to them. Outside our DFT code they also relax the atoms, and they correct VASP's stress for its cutoff."}, "notes": ["Our DFT code strained the relaxed crystal, in BLYP."], "values": {"bulk_modulus_in_GPa": 112, "shear_modulus_in_GPa": 67, "Young's_modulus_in_GPa": 168}, "structure": {"cell": {"a": 6.208}, "sites": [["Hf", "4a", 0, 0, 0], ["Ni", "4c", 0.25, 0.25, 0.25], ["Sn", "4b", 0.5, 0.5, 0.5]], "relaxed_in": "BLYP", "starting_structure": "a calculated one from the Materials Project"}, "notes_on_the_results": {"notes": ["Elastic constants in GPa (atoms relaxed under strains of about 1%): C₁₁ = 206, C₁₂ = 65.5, C₄₄ = 65.0.", "A polycrystal, by Hill's mean: bulk modulus 112 GPa, shear modulus 67.0 GPa, Young's modulus 168 GPa, Poisson's ratio 0.25."]}, "run_times": {"this_calculation": ["Our DFT code, BLYP relaxation in a fixed cell for the elastic constants, 2 runs (3 atoms, 17×17×17 k-mesh): 24 s (3 steps) and 31 s (5 steps) on 16 vCPUs (AMD EPYC)."]}}